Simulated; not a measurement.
{"formula": "C14H24FeKN8", "space_group": "I4/m", "property": "orbital make-up of the electronic states", "method": {"name": "r²SCAN+rVV10, with Löwdin's projections of the states", "program": "our DFT code", "known_error": "In our tests on 61 crystals, our DFT code and VASP agreed within 0.05 eV on a centre and 1 point on a share nine times in ten, but another choice of orbitals often changes a share by 10 to 60% of itself, and typically moves a centre by 0.1 eV, or by 0.3 for an early metal's d and 0.7 for a metal's p."}, "notes": ["Our DFT code projects the states on free atoms' orbitals, made orthogonal by Löwdin's method, and our own script averages over energy, so counts and shares are approximate.", "A shell's centre is the mean energy of the middle 80% of its filled states, over all its element's atoms, and its marks are the means around their 10% and 90% points. Its count includes its share of the bonds, so a formally empty shell has one too.", "What a shell has below the lowest energy that is counted, as in the 2s bands of N, O and F, is left out, so its count can be short.", "Energies are from the valence-band top, and states are counted down to −12 eV, or −17 for K 3p. A shell may have gaps between its marks, so its centre is a mean and needn't be a level. Weight in a distant band can pull a mark far out, and the centre too.", "The shares of the highest filled and the lowest empty state are means over any states that are degenerate with them. Those within 0.3 eV can differ, since a flatter band nearby can outweigh that state.", "The rest of the states lies in shells that aren't named, such as most elements' outer s, or in no orbital, as between the atoms. Most metals' empty p shells aren't projected on, so their neighbours' counts and shares take in part of that weight.", "The remaining notes are on the crystal's structure and ground state.", "Without a U, the gap in r²SCAN+rVV10 of a compound with moments on an open d shell can be several times too narrow.", "r²SCAN+rVV10 can choose the wrong magnetic order, or give one to a crystal that really has none."], "caution": "The crystal's structure or ground state is in some doubt; see the notes after the results.", "values": {"filled_shells": {"K 3p": {"electrons_per_atom": 6.0, "centre_eV": -12.06, "lower_mark_eV": -12.1, "upper_mark_eV": -12.0}, "Fe 3d": {"electrons_per_atom": 6.6, "centre_eV": -2.11, "lower_mark_eV": -5.5, "upper_mark_eV": 0.0}, "C 2p": {"electrons_per_atom": 2.9, "centre_eV": -4.57, "lower_mark_eV": -7.6, "upper_mark_eV": -2.3}, "N 2p": {"electrons_per_atom": 3.3, "centre_eV": -3.14, "lower_mark_eV": -6.6, "upper_mark_eV": -1.7}, "H 1s": {"electrons_per_atom": 0.6, "centre_eV": -5.37, "lower_mark_eV": -9.0, "upper_mark_eV": -3.9}}, "shares_within_0.3_eV_of_the_valence_band_top_percent": {"Fe 3d": 74, "N 2p": 24, "C 2p": 1, "the rest": 1}, "shares_within_0.3_eV_of_the_conduction_band_bottom_percent": {"Fe 3d": 74, "N 2p": 23, "C 2p": 1, "the rest": 1}, "shares_of_the_highest_filled_state_percent": {"Fe 3d": 72, "N 2p": 25, "C 2p": 1, "the rest": 2}, "shares_of_the_lowest_empty_state_percent": {"Fe 3d": 75, "N 2p": 23, "C 2p": 1, "the rest": 1}, "other_spins_edge_below_the_valence_band_top_eV": 0.58, "other_spins_edge_above_the_conduction_band_bottom_eV": 2.98, "top_and_bottom_have_opposite_spins": false}, "structure": {"cell": {"a": 8.65, "c": 11.975}, "sites": [["K", "2a", 0, 0, 0], ["Fe", "2b", 0, 0, 0.5], ["C", "4e", 0, 0, 0.3386], ["C", "8h", 0.3206, 0.3683, 0], ["C", "16i", 0.0818, 0.614, 0.1779], ["N", "4d", 0, 0.5, 0.25], ["N", "4e", 0, 0, 0.2413], ["N", "8h", 0.214, 0.2855, 0], ["H", "16i", -0.0028, 0.6682, 0.1232], ["H", "16i", 0.0523, 0.3324, 0.3707], ["H", "16i", 0.1358, 0.7, 0.2314]], "relaxed_in": "r²SCAN+rVV10", "starting_structure": "a measured one from the Crystallography Open Database"}, "ground_state": {"method": "r²SCAN+rVV10", "program": "our DFT code", "energy_above_hull_meV_per_atom": 189, "magnetic_order": "ferromagnetic", "kind_of_order_is_decided_in_this_method": false}, "notes_on_the_results": {"notes": ["The highest energy at which K 3p holds most of the states is −12.00 eV, and the next band begins 1.55 eV above that.", "The remaining notes are on the crystal's structure and ground state.", "Its volume ends 6% smaller than in the measured structure from which it began.", "The magnetic order is undecided, since the lowest states are too close to rank with confidence. The spins lie 8.6 Å or more apart and hardly couple, so they would be paramagnetic at all but the lowest temperatures.", "A distortion to a lower symmetry shifts atoms by up to 0.05 Å, which is averaged out in the structure that is given."]}, "run_times": {"this_property": ["Our DFT code, r²SCAN+rVV10 single point with density of states (48 atoms, 5×5×5 k-mesh, 9×9×9 k-mesh for the density of states, spin-polarised): 2.6 min on 16 vCPUs (AMD EPYC)."]}}